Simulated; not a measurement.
{"fragment": "CH3Br", "formula": "CH3Br", "face": "Mo₅Si₃(110)", "about": "Part of a network of reactions for the thermal atomic layer deposition of Mo5Si3 on itself. The slab was cut from the crystal at rev-vdW-DF2's lattice (a = 9.661, c = 4.905 Å), and is 6.8 Å thick, with its lowest 39% of atoms held and Si outermost. In rev-vdW-DF2 it had the lowest surface energy of 18 endings of 3 low-index faces that aren't polar, each in its smallest cell, at chemical potentials midway between those of the film's equilibria with its two neighbouring solids. In rev-vdW-DF2's tests of this slab with Cl, CO and an adatom, a finer k-mesh than the energies' moved an energy of adsorption by up to 0.01 eV (0.7%), a wider cell (where the site was the same) by 0.010 eV (0.5%), and more held layers by 0.11 eV (5.8%), where the percentages are of those energies' mean size.", "method": "Plane-wave PAW DFT. rev-vdW-DF2 made the structures and vibrations, from starts that learned potentials proposed, and r²SCAN+rVV10, optB88-vdW and RPBE are single points on those structures. optB88-vdW is close kin to rev-vdW-DF2, so their agreement shows little, and RPBE has no dispersion, so it binds large fragments too weakly. A star marks what is adsorbed. Each fragment is alone in its cell on a clean face, where a film that grows is crowded and rough. Energies are electronic, with no zero-point energy unless they say so. The slab is Mo30Si24, with its lowest 21 atoms held, in a cell of 1.01 nm² by 25 Å, with a dipole correction. Its k-mesh is 2×2 shifted for structures and 3×3 for energies, which are extrapolated from a Gaussian smearing of 0.2 eV. Each energy had a search for lower electronic states. rev-vdW-DF2's also tested for a magnet, and the other methods have spin only where it found one. Free molecules and solids were relaxed in rev-vdW-DF2 too, in cells and meshes of their own, and each method has one cutoff for them and the slab. Atoms count as bonded within 1.22 times the sum of their covalent radii plus 0.1 Å, and hollows of different stacking aren't told apart. Wavenumbers are with the slab held still, so by the reduced mass the stretch of a bond to one of its atoms is too low, by up to about half where that atom is much the lighter.", "search": "The learned potential PET-MAD relaxed 40 starts, which were made by docking it at random sites. It then tried 16 changes to the lowest. Another learned potential relaxed 96 more starts. DFT relaxed 5 of the proposed structures.", "known_errors": ["Against 9 binding energies of H, O and small molecules on Ru, Rh and Ir, derived from measurements, the mean absolute error was 0.33 eV (29% of the mean size) in rev-vdW-DF2, 0.49 (43%) in r²SCAN+rVV10, 0.33 (29%) in optB88-vdW and 0.29 (25%) in RPBE. In rev-vdW-DF2, all of them were too strong. RPBE's error is mostly that of NH₃ and two alkanes, which it binds too weakly or not at all. In rev-vdW-DF2, 7 differences between them of over 0.2 eV (0.61 on average) were 25% off, and 100% had the right sign. So rev-vdW-DF2 missed our pass mark (0.2 eV and 25%, with differences under 50% off and 85% right in sign). Trends between faces are barely tested. No measured case had a halogen, a precursor or a large ligand, or was on Mo or a compound.", "A random 75 early fragments were searched again, about three times as hard and from another seed. In rev-vdW-DF2 that found a state over 0.1 eV lower (3% of a mean formation energy) in 6 of them, by at most 0.8 eV. The larger ones among them had had about 50 to 65 starts on PET-MAD, where later ones have 112."], "adsorption_energy_eV": {"reaction": "CH3Br(g) → CH3Br*", "rev-vdW-DF2": -0.61, "r²SCAN+rVV10": -0.69, "optB88-vdW": -0.62, "RPBE": 0.13, "range": "0.82 eV, 160% of their mean size (0.08 eV without RPBE)", "signs": "differ, but only by RPBE's"}, "formation_energy_eV": {"reaction": "CH4(g) + HBr(g) → CH3Br* + H2(g)", "rev-vdW-DF2": 0.15, "r²SCAN+rVV10": 0.16, "optB88-vdW": 0.12, "RPBE": 0.96, "range": "0.84 eV, 242% of their mean size (0.04 eV without RPBE)", "signs": "agree"}, "desorption": {"about": "Whole, by detailed balance with an ideal gas, assuming that every collision sticks with no barrier, on 15 sites a nm². It may react sooner. The adsorbate's atoms vibrate harmonically on a rigid slab, with imaginary modes and those under 50 cm⁻¹ raised to that, which understates the entropy of what is loosely bound.", "°C": [200, 300, 400], "rev-vdW-DF2_zero_point_change_on_adsorbing_eV": 0.01, "free_energy_of_adsorption_at_10_Pa_eV": {"rev-vdW-DF2": [0.52, 0.74, 0.96], "r²SCAN+rVV10": [0.44, 0.66, 0.88], "optB88-vdW": [0.51, 0.74, 0.96]}, "log10_rate_constant_per_s": {"rev-vdW-DF2": [9.4, 10.4, 11.0], "r²SCAN+rVV10": [8.6, 9.7, 10.4], "optB88-vdW": [9.4, 10.3, 11.0], "range": [0.8, 0.7, 0.6]}, "unbound_at_this_structure_or_too_weakly_bound_for_a_rate_in": ["RPBE"]}, "in_rev-vdW-DF2": {"bonded": "Br to 2 Mo", "bonds_to_the_slab_Å": {"Br5–Mo(s)": [2.68, 2.68]}, "own_bonds_Å": {"C1–H2": 1.09, "C1–H3": 1.1, "C1–H4": 1.09, "C1–Br5": 2.03}, "bader_charge_e": -0.0, "bader_charges_e": {"C1": -0.06, "H2": 0.06, "H3": 0.08, "H4": 0.06, "Br5": -0.15}, "work_function_eV": {"clean": 4.92, "with_it": 4.03}, "d_band_centre_of_the_bonded_atoms_when_clean_eV": -0.32, "largest_move_of_a_slab_atom_Å": 0.11, "wavenumbers_cm-1": "37 60 77 120 121 156 431 870 875 1209 1387 1393 2966 3086 3114", "structure_Å": "C1 0.00 0.00 2.52; H2 0.67 0.68 3.06; H3 -0.66 0.52 1.81; H4 -0.53 -0.70 3.17; Br5 1.22 -1.16 1.38; Mo(s) 1.97 0.00 -0.91; Mo(s) 0.12 -1.99 -0.91"}, "run_times": ["a search for a fragment's poses with the learned potential PET-MAD (59 atoms): 142 s on 16 vCPUs (Intel Xeon).", "relaxations with a learned potential, and not DFT (59 atoms): 14 s on one shared H100.", "rev-vdW-DF2 relaxation of a slab, 6 runs (54 to 59 atoms): 20 to 270 s each on 16 vCPUs (AMD EPYC, Intel Xeon).", "rev-vdW-DF2 single point on a slab, with a search for lower electronic states, 3 runs (54 to 59 atoms): 17 to 171 s each on 16 vCPUs (AMD EPYC, Intel Xeon).", "r²SCAN+rVV10 single point on a slab, with a search for lower electronic states, 2 runs (54 to 59 atoms): 51 to 122 s each on 16 vCPUs (AMD EPYC, Intel Xeon).", "optB88-vdW single point on a slab, with a search for lower electronic states, 2 runs (54 to 59 atoms): 41 to 49 s each on 16 vCPUs (AMD EPYC, Intel Xeon).", "RPBE single point on a slab, with a search for lower electronic states, 2 runs (54 to 59 atoms): 40 to 41 s each on 16 vCPUs (AMD EPYC, Intel Xeon).", "rev-vdW-DF2 force constants of an adsorbate by finite differences in the DFT code (59 atoms): 302 s on 16 vCPUs (AMD EPYC)."]}